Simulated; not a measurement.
{"material": "P-6m2 WN(10-12) on P4₂/n Zr₃Ge(100)", "family": "joints between two conductors", "design": {"substrate": "Zr3Ge", "film": "WN", "fit": 1}, "method": "One abrupt interface between two stoichiometric slabs in vacuum, at 0 K, with the film strained to the substrate. Indices are on the axes of each space group's standard setting. Each crystal was relaxed beforehand in r²SCAN+rVV10 in VASP. The learned potential PET-MAD ranked its faces and endings, and with D3 chose the arrangement, and but for magnetic metals and some other magnets set the film's thinning and inner displacements and each slab's far face, which DFT holds as they are. r²SCAN+rVV10 in our DFT code (PAW, 480 eV, dipole correction) relaxed up to 6 Å on each side of the interface, and the same atoms of each slab alone, for up to three pairs of endings. The values are those of the pair with the highest work of separation less the cost of its two cuts, which is the potential's less what the bare slabs gain in DFT.", "check_against_measurements": {"summary": "The works were compared with published values for 30 pairs. The 6 pairs of solid elements, whose values rest on estimated surface energies, were 0.27 J/m² off (root mean square), but the 24 of a metal on a carbide, nitride or boride, mostly measured as liquid drops and then raised by 28% (the median by which the solid metals' calculated surface energies exceed their liquids' measured surface tensions), were 1.3 J/m² too high on average, and their differences hardly beat predicting none (1.15 against 1.26 J/m²). The work functions of 41 faces, nearly all of elements, were 0.31 eV off, and 0.11 eV too low on average. Works between other compounds, and the distance, are unchecked. About a fifth of the library was added after this comparison: most of its magnets, ordered alloys and semimetals, every crystal of over 24 atoms, and those with Pr, Nd or a noble gas.", "properties": {"work of separation": {"bar": "missed, with an error in a change of 1.18 J/m², against a bar of 0.45 and 1.44 for predicting no change", "least_change_taken_as_resolved": "1.45 J/m²"}, "contact potential": {"bar": "missed, with an error in a change of 0.41 eV, against a bar of 0.30 and 0.82 for predicting no change", "least_change_taken_as_resolved": "0.45 eV"}}}, "warnings": ["Only those faces of Zr₃Ge that have small cells were tried, so it may have one of lower energy.", "Nothing tests how far the two crystals would react in time, or whether this interface could be grown. Other faces, endings or oxygen contents can give very different values."], "caution": "Some of these results are doubtful; see the notes after them.", "substrate": {"formula": "Zr3Ge", "space_group": "P4_2/n", "lattice_lengths_A": [11.079, 11.079, 5.46], "face": "(100)", "cells_in_the_ending": 1, "outer_planes_before_relaxing": "ZrGe, Zr₂ at 0.7 Å, Zr at 1.3 Å, ZrGe at 1.8 Å", "on_the_relaxed_bare_face": "each element's outermost atom lies at a depth of 0.0 Å for Ge and 0.0 Å for Zr", "bare_work_function_eV": 3.58}, "film": {"formula": "WN", "space_group": "P-6m2", "lattice_lengths_A": [2.845, 2.845, 2.888], "face": "(10-12)", "cells_in_the_ending": 1, "outer_planes_before_relaxing": "W, N at 0.8 Å, W at 1.2 Å, N at 2.1 Å", "on_the_relaxed_bare_face": "each element's outermost atom lies at a depth of 0.0 Å for W and 0.7 Å for N", "note": "The lattice lengths are the unstrained crystal's, and the bare levels the strained film's.", "bare_work_function_eV": 4.54}, "fit": "4 cells of WN(10-12) on 1 of Zr₃Ge(100), with [1-210] along [001], in 60.5 Å² and 128 atoms; the film is strained by −3.0% and −4.0% in the plane and +3.8% along its normal", "values": {"work_of_separation_J_per_m2": 5.43, "shortest_distance_across_A": 2.23, "contact_potential_eV": 0.96}, "standard_errors": {}, "definitions": {"work_of_separation_J_per_m2": "The energy to part the interface into two relaxed slabs, with the film still strained.", "shortest_distance_across_A": "The shortest distance between an atom of the substrate and one of the film.", "contact_potential_eV": "The film's work function less the substrate's, on the bare faces that join."}, "search": ["the learned potential PET-MAD, with D3's dispersion, relaxed 48 placings of 3 pairs of endings, and has a work of separation of 4.56 J/m² for this one", "Zr₃Ge ends, before relaxing and in one cell of its face, in ZrGe, Zr₂ at 0.7 Å, Zr at 1.3 Å, ZrGe at 1.8 Å", "WN ends, before relaxing and in one cell of its face, in W, N at 0.8 Å, W at 1.2 Å, N at 2.1 Å"], "other_endings": ["in the same DFT with Zr₃Ge ending in Zr₂, Zr at 0.6 Å, ZrGe at 1.2 Å, Zr at 1.5 Å, which ranks 0.90 J/m² behind: contact potential +1.10 eV and work of separation 4.56 J/m², with a bare work function of 3.45 eV for Zr₃Ge and N–Zr nearest across (its joined cell's furthest atom, of Zr, moved 1.36 Å; less sure, for a rearranged joined cell)", "in the same DFT with Zr₃Ge ending in ZrGe, ZrGe at 0.8 Å, Zr₂ at 1.5 Å, Zr at 2.0 Å, which ranks 1.49 J/m² behind: contact potential +0.73 eV and work of separation 3.97 J/m², with a bare work function of 3.81 eV for Zr₃Ge and N–Zr nearest across (its joined cell's furthest atom, of Ge, moved 0.71 Å)"], "bonding": "shortest distance across 2.23 Å (N–Zr, the film's atom first); contacts within 1.17 times their covalent radii and 0.7 Å of both atoms' shortest: N–Zr 9.9 per nm² at 2.23–2.51 Å, W–Ge 3.3 per nm² at 2.50–2.71 Å, W–Zr 16.5 per nm² at 2.72–3.52 Å", "structure": {"cell_A": [[5.46, 0.0, 0.0], [0.0, 11.079, 0.0], [0.0, 0.0, 43.2]], "symbols": "Zr Ge Zr Zr Zr Zr Ge Zr Zr Ge Zr Zr Zr Zr Ge Zr Zr Ge Zr Zr Zr Zr Ge Zr Zr Ge Zr Zr Zr Zr Ge Zr Zr Ge Zr Zr Zr Zr Ge Zr Zr Ge Zr Zr Zr Zr Ge Zr N W N W N W N W N W N W N W N W N W N W N W N W N W N W N W N W N W N W N W N W N W N W N W N W N W N W N W N W N W N W N W N W N W N W N W N W N W N W N W N W", "substrate_atoms": 48, "positions_from_the_learned_potential_A": [[4.08, 3.88, 7.14], [1.27, 3.31, 7.13], [2.43, 10.02, 7.84], [5.43, 0.94, 8.01], [1.5, 5.83, 8.28], [5.37, 8.64, 8.71], [4.26, 6.02, 8.82], [2.73, 1.98, 9.09], [0.04, 3.53, 9.85], [3.93, 10.63, 10.0], [2.7, 7.97, 10.17], [1.23, 10.8, 10.69], [2.87, 4.66, 11.01], [0.18, 6.7, 11.23], [1.59, 2.29, 11.8], [4.26, 1.54, 11.94], [4.25, 9.53, 12.53], [1.57, 8.81, 12.69], [0.18, 4.36, 13.14], [2.91, 6.45, 13.41], [1.21, 0.3, 13.78], [2.77, 3.15, 14.23], [3.89, 0.46, 14.5], [0.04, 7.54, 14.63], [2.69, 9.08, 15.38], [4.3, 5.08, 15.51], [5.42, 2.39, 15.78], [1.52, 5.24, 16.23], [5.28, 10.17, 16.59], [2.55, 1.18, 16.87], [1.16, 7.81, 17.31], [3.94, 7.09, 17.48], [3.96, 4.05, 18.07], [1.16, 3.28, 18.23], [2.62, 9.83, 18.7], [0.01, 0.84, 19.06], [1.49, 5.86, 19.28], [0.03, 8.59, 19.84], [4.3, 6.05, 20.05], [2.84, 1.82, 19.88], [5.38, 3.59, 20.95], [4.0, 10.44, 21.08], [2.75, 7.91, 21.5], [1.32, 10.62, 21.89], [2.74, 4.64, 21.76], [0.04, 6.51, 22.62], [1.65, 2.08, 22.16], [4.21, 1.34, 22.88], [1.34, 10.23, 36.07], [5.44, 0.34, 35.34], [5.44, 2.36, 34.88], [4.07, 3.73, 34.24], [1.34, 0.29, 33.68], [5.44, 1.69, 32.87], [5.44, 3.74, 32.53], [4.07, 10.65, 31.63], [1.34, 1.66, 31.2], [5.43, 3.05, 30.33], [5.44, 10.68, 29.91], [4.07, 0.97, 29.05], [1.34, 3.03, 28.63], [5.43, 9.95, 27.76], [5.44, 0.95, 27.36], [4.07, 2.32, 26.48], [1.36, 9.91, 26.12], [5.46, 0.17, 25.18], [5.4, 2.21, 24.83], [4.06, 3.82, 24.01], [1.34, 4.69, 36.07], [5.44, 5.88, 35.34], [5.44, 7.9, 34.88], [4.07, 9.26, 34.24], [1.34, 5.83, 33.68], [5.44, 7.23, 32.87], [5.44, 9.28, 32.53], [4.07, 5.11, 31.63], [1.34, 7.2, 31.2], [5.43, 8.59, 30.33], [5.44, 5.14, 29.91], [4.06, 6.5, 29.04], [1.34, 8.58, 28.63], [5.44, 4.4, 27.79], [5.44, 6.52, 27.39], [4.07, 7.88, 26.44], [1.36, 4.39, 26.12], [5.43, 5.76, 25.33], [5.4, 7.75, 24.75], [4.12, 9.24, 23.65], [4.07, 10.23, 36.07], [2.71, 0.34, 35.34], [2.71, 2.36, 34.88], [1.34, 3.73, 34.24], [4.07, 0.29, 33.68], [2.71, 1.69, 32.87], [2.71, 3.74, 32.53], [1.34, 10.65, 31.63], [4.07, 1.66, 31.2], [2.7, 3.05, 30.33], [2.71, 10.68, 29.91], [1.34, 0.96, 29.04], [4.07, 3.04, 28.62], [2.72, 9.98, 27.77], [2.71, 0.96, 27.38], [1.35, 2.28, 26.43], [4.07, 9.93, 26.11], [2.72, 0.16, 25.11], [2.75, 2.23, 24.8], [1.25, 3.73, 23.99], [4.07, 4.69, 36.07], [2.71, 5.88, 35.34], [2.71, 7.9, 34.88], [1.34, 9.26, 34.24], [4.07, 5.83, 33.68], [2.71, 7.23, 32.87], [2.71, 9.28, 32.53], [1.34, 5.11, 31.63], [4.07, 7.2, 31.2], [2.7, 8.59, 30.33], [2.71, 5.14, 29.91], [1.35, 6.5, 29.06], [4.07, 8.58, 28.65], [2.7, 4.44, 27.76], [2.71, 6.51, 27.39], [1.35, 7.86, 26.49], [4.04, 4.4, 26.15], [2.68, 5.77, 25.04], [2.76, 7.78, 24.82], [1.38, 9.12, 24.04]], "relaxed_positions_A": [[4.08, 3.88, 7.14], [1.27, 3.31, 7.13], [2.43, 10.02, 7.84], [5.43, 0.94, 8.01], [1.5, 5.83, 8.28], [5.37, 8.64, 8.71], [4.26, 6.02, 8.82], [2.73, 1.98, 9.09], [0.04, 3.53, 9.85], [3.93, 10.63, 10.0], [2.7, 7.97, 10.17], [1.23, 10.8, 10.69], [2.87, 4.66, 11.01], [0.18, 6.7, 11.23], [1.59, 2.29, 11.8], [4.26, 1.54, 11.94], [4.25, 9.53, 12.53], [1.57, 8.81, 12.69], [0.18, 4.36, 13.14], [2.91, 6.45, 13.41], [1.21, 0.3, 13.78], [2.77, 3.15, 14.23], [3.89, 0.46, 14.5], [0.04, 7.54, 14.63], [2.69, 9.08, 15.38], [4.3, 5.08, 15.51], [5.42, 2.39, 15.78], [1.52, 5.24, 16.23], [5.28, 10.17, 16.59], [2.55, 1.18, 16.87], [1.16, 7.81, 17.31], [3.94, 7.09, 17.48], [3.93, 3.99, 18.07], [1.14, 3.26, 18.22], [2.56, 9.84, 18.71], [-0.12, 0.86, 19.0], [1.48, 5.85, 19.25], [0.01, 8.61, 20.07], [4.3, 6.04, 20.0], [2.72, 1.83, 19.97], [5.41, 3.52, 20.9], [3.92, 10.57, 21.08], [2.66, 7.87, 21.44], [1.36, 10.64, 22.22], [2.81, 4.57, 21.74], [0.11, 6.38, 22.53], [1.61, 2.14, 22.34], [4.24, 1.46, 23.02], [1.69, 10.24, 36.17], [5.79, 0.35, 35.44], [5.79, 2.36, 34.98], [4.42, 3.73, 34.34], [1.69, 0.3, 33.78], [5.79, 1.69, 32.97], [5.79, 3.74, 32.63], [4.42, 10.66, 31.73], [1.69, 1.67, 31.3], [5.78, 3.06, 30.43], [5.78, 10.68, 30.01], [4.4, 0.97, 29.14], [1.67, 3.04, 28.65], [5.79, 9.98, 27.85], [5.76, 0.94, 27.4], [4.38, 2.31, 26.56], [1.59, 9.86, 26.08], [5.68, 0.12, 25.17], [5.67, 2.22, 24.94], [4.23, 4.07, 24.17], [1.69, 4.7, 36.17], [5.79, 5.88, 35.44], [5.79, 7.9, 34.98], [4.42, 9.27, 34.34], [1.69, 5.84, 33.78], [5.79, 7.23, 32.97], [5.79, 9.28, 32.63], [4.42, 5.12, 31.73], [1.69, 7.21, 31.3], [5.78, 8.59, 30.43], [5.78, 5.14, 30.01], [4.43, 6.52, 29.15], [1.69, 8.62, 28.73], [5.76, 4.4, 27.87], [5.81, 6.52, 27.48], [4.47, 7.9, 26.53], [1.63, 4.39, 26.29], [5.87, 5.91, 25.36], [6.07, 8.55, 22.29], [4.18, 9.21, 23.4], [4.42, 10.24, 36.17], [3.06, 0.35, 35.44], [3.06, 2.36, 34.98], [1.69, 3.73, 34.34], [4.42, 0.3, 33.78], [3.06, 1.69, 32.97], [3.06, 3.74, 32.63], [1.69, 10.66, 31.73], [4.42, 1.67, 31.3], [3.05, 3.06, 30.43], [3.05, 10.68, 30.01], [1.69, 0.98, 29.14], [4.39, 3.04, 28.67], [3.03, 10.02, 27.88], [2.99, 0.95, 27.35], [1.62, 2.29, 26.5], [4.38, 9.96, 26.32], [2.97, 0.16, 25.23], [3.03, 2.29, 24.93], [1.51, 3.85, 24.15], [4.42, 4.7, 36.17], [3.06, 5.88, 35.44], [3.06, 7.9, 34.98], [1.69, 9.27, 34.34], [4.42, 5.84, 33.78], [3.06, 7.23, 32.97], [3.06, 9.28, 32.63], [1.69, 5.12, 31.73], [4.42, 7.21, 31.3], [3.05, 8.59, 30.43], [3.05, 5.14, 30.01], [1.7, 6.51, 29.19], [4.42, 8.58, 28.74], [3.03, 4.45, 27.82], [3.08, 6.5, 27.56], [1.76, 7.84, 26.65], [4.4, 4.39, 26.29], [2.94, 6.37, 24.05], [3.21, 8.1, 24.99], [1.45, 8.79, 24.21]], "largest_force_eV_per_A": 0.063}, "notes_on_the_results": {"warnings": ["The joined cell has rearranged, moving an atom of N in WN by 2.6 Å, and another search could end elsewhere.", "The crystals have begun to react or mix, and the values include that. These atoms have lost at least half of their shortest bonds to their own crystal, and are bonded to the other: 1 N of WN (from W to Zr) and 1 W of WN (from N to Zr)."]}, "run_times": ["structure search with the learned potential PET-MAD and D3 (128 atoms): 377 s on 16 vCPUs (AMD EPYC).", "r²SCAN+rVV10 relaxation of a slab in our DFT code, 7 runs (48 to 128 atoms): 78 to 1,013 s each on 16 vCPUs (AMD EPYC).", "r²SCAN+rVV10 single point of a slab in our DFT code, 7 runs (48 to 128 atoms): 77 to 382 s each on 16 vCPUs (AMD EPYC, Intel Xeon)."]}